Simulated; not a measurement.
{"formula": "Ba3In4", "space_group": "Immm", "property": "electric field gradients and quadrupole couplings", "method": {"name": "r²SCAN", "program": "dft", "known_error": "In our tests on 74 crystals, none a known magnet or with a U, 83 quadrupole couplings lay typically 10% from the measured ones, but small ones can be far off, and in four salts with nearly degenerate d orbitals Fe's Mössbauer splittings were mostly 1.6 to 3 times too large."}, "notes": ["The gradients are for atoms at rest. Vzz is the tensor's principal value of largest size. A coupling is the size of eQVzz/h, for the isotope's tabulated quadrupole moment Q (Stone, IAEA, INDC(NDS)-0833, 2021). A site's number counts its element's sites in the structure's order.", "Spin–orbit coupling is left out, which can move the gradients at and beside In. In our tests it moved some heavy elements' by next to nothing, and Bi's in Bi₂Se₃ by over half.", "The gradients are those of the magnetic state, whose order, uneven filling of the orbitals or slight distortion can give a site a gradient or an asymmetry that the structure's symmetry forbids. Where it makes a site's atoms differ, the largest is given. An NQR line leaves out the hyperfine field of that order, which would split it."], "caution": "Some of these results are doubtful; see the notes after them.", "values": {"sites": {"Ba1": {"Vzz_1e21_V_per_m2": 1.2, "asymmetry": 0.45, "isotope": "137Ba", "quadrupole_coupling_size_MHz": 6.84, "highest_NQR_line_MHz": 3.53}, "Ba2": {"Vzz_1e21_V_per_m2": -1.97, "asymmetry": 0.36, "isotope": "137Ba", "quadrupole_coupling_size_MHz": 11.3, "highest_NQR_line_MHz": 5.75}, "In1": {"Vzz_1e21_V_per_m2": 8.48, "asymmetry": 0.15, "Vzz_axis": "along a", "isotope": "115In", "quadrupole_coupling_size_MHz": 158, "highest_NQR_line_MHz": 26.3}, "In2": {"Vzz_1e21_V_per_m2": 9.84, "asymmetry": 0.29, "Vzz_axis": "along a", "isotope": "115In", "quadrupole_coupling_size_MHz": 184, "highest_NQR_line_MHz": 30.4}}}, "structure": {"cell": {"a": 4.974, "b": 4.969, "c": 22.271}, "sites": [["Ba", "2a", 0, 0, 0], ["Ba", "4j", 0.5, 0, 0.316], ["In", "4i", 0, 0, 0.4355], ["In", "4j", 0.5, 0, 0.1377]], "relaxed_in": "r²SCAN", "starting_structure": "a calculated one from the Alexandria database"}, "ground_state": {"method": "r²SCAN", "program": "dft", "energy_above_hull_meV_per_atom": 29, "magnetic_order": "antiferromagnetic", "kind_of_order_is_decided_in_this_method": false}, "notes_on_the_results": {"notes": ["By Löwdin's projections, In1's p orbital along the axis of Vzz holds 0.72 electrons, and the two across it 0.74 each on average; In2's p orbital along the axis of Vzz holds 0.70 electrons, and the two across it 0.80 each on average. These counts move charge from anions to cations, so they compare only between sites with like neighbours, and to about 0.03 electron. In our tests an imbalance of under 0.2 electron followed the gradient poorly.", "At Ba1 and Ba2, a coarser mesh of k-points may change the gradient by up to a quarter, or by 0.04 × 10²¹ V/m² where it is small.", "The remaining notes are on the crystal's structure and ground state.", "Only some starts reach its moments, and DFT often gives such a metal moments that the real one lacks, so this one's may not be real."]}, "run_times": {"this_property": ["r²SCAN single point with electric field gradients, 2 runs (14 atoms, spin-polarised): 80 s (200 k-points) and 2.7 min (405 k-points) on 16 vCPUs (AMD EPYC).", "r²SCAN single point (14 atoms, 200 k-points, spin-polarised): 2.0 min on 16 vCPUs (AMD EPYC).", "Together these used 97 vCPU-minutes."]}}